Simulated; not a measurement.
{"molecule": "IrOF", "what": "The cross section and rate for the ionisation of fluorooxoiridium by electrons, with its polarisability, in the gas", "formula": "FIrO", "about": "Each species is calculated as one molecule in vacuum, in its lowest form found. Molecules are chosen to fill series, and some have never been made.", "series": ["The ions of MOF, in the gas", "The ions of Ir(O)X, in the gas", "The ions of IrOₙF, in the gas", "The ions of IrOFₙ, in the gas"], "method": {"structure": "The lowest form found of the neutral, a singlet, from starts that the learned potential OrbMol-v2 proposed. It was relaxed in ωB97X-D3(BJ), in PySCF.", "cross_section": "The binary-encounter-Bethe (BEB) model of Kim and Rudd (Phys. Rev. A 50, 3954), a formula with no fitted constant, on the binding and kinetic energies of Hartree–Fock orbitals from PySCF 2.15.1. Those are in def2-TZVP. The level with the largest share (100%) of the orbital that ωB97X-D3(BJ)'s ion lacks is moved to ωB97M-V's vertical ionisation energy, as is any that lies above that, and the others keep Hartree–Fock's energies, which are often too deep. The rates depend strongly on those levels, so they're rougher than the peak. It's the total over all the ions that a collision gives, but leaves out excitation followed by autoionisation. Orbitals of like energies are listed together. Atoms beyond Ne have that basis uncontracted, and SBKJC core potentials, after Huo and Kim (Chem. Phys. Lett. 319, 576). Ionisation from those cores is left out.", "on_G₀W₀'s_levels": "The same sum, on ωB97X-D3(BJ)'s orbitals in that basis, with their binding energies from PySCF's G₀W₀ (density-fitted, by analytic continuation), and with no level moved. Each estimates a band of the photoelectron spectrum, without spin–orbit coupling, though beyond about 20 eV a real band often breaks up into satellites. Levels that DFT puts deeper than 40 eV only keep DFT's energies, and are marked so. A level's make-up is Löwdin's, in the free atoms' orbitals.", "dipole_and_polarisability": "ωB97M-V without its VV10 term, in PySCF, with all electrons in x2c-TZVPPall and diffuse functions. The polarisability is the electronic part alone, from the dipole in small static fields."}, "checks_against_measurements": ["On 1 measured peak cross section of a transition metal's compound, BEB on Hartree–Fock's levels is off by 0.30 Å² (2.0%), but that is too few to judge. BEB on G₀W₀'s levels is off by 9.7%.", "The rates, and the cross sections away from the peak, aren't checked.", "On 23 measured first photoelectron bands of transition metals' compounds (mostly closed shells), G₀W₀ is off by a mean of 0.25 eV (2.6%) and at most 0.7 eV, which passes the limit of 5% that was set beforehand. Their deeper levels aren't checked.", "On 16 measured polarisabilities (of hydrides, halides, three metallocenes and OsO4), ωB97M-V is off by a mean of 0.31 Å³ (3.6%), which passes the limit of 6% that was set beforehand, as do its trends. It had no case like this one, so this counts as unchecked."], "vertical_ionisation_energy_eV": {"ωB97M-V": 10.6, "PBE0-D3(BJ)": 10.58, "r²SCAN-D4": 10.6, "B2GP-PLYP-D3(BJ)": 10.62, "CCSD(T)": 10.67}, "Hartree–Fock_orbitals_[binding_eV,kinetic_eV,electrons]": [[11.0, 40.3, 2, "moved to the ionisation energy"], [13.8, 61.7, 4], [15.8, 60.7, 4], [17.2, 80.2, 2], [18.9, 75.3, 4], [21.5, 76.7, 2], [36.4, 84.4, 2], [43.6, 104.8, 2], [69.9, 60.7, 4], [71.4, 60.1, 2], [118.1, 46.1, 2], [562.7, 794.7, 2], [716.3, 1013.4, 2]], "BEB_cross_section_Å²": {"12 eV": 0.14, "15 eV": 0.538, "20 eV": 1.68, "30 eV": 3.8, "50 eV": 5.81, "70 eV": 6.5, "100 eV": 6.72, "200 eV": 5.88, "500 eV": 3.75, "1000 eV": 2.36}, "its_peak": {"eV": 96, "Å²": 6.72}, "BEB_rate_coefficient_for_Maxwellian_electrons_m³_per_s": {"kT = 2 eV": {"value": 8.7e-17, "with_the_methods'_highest_and_lowest_ionisation_energies": [8.4e-17, 8.7e-17]}, "kT = 3 eV": {"value": 8.2e-16, "with_the_methods'_highest_and_lowest_ionisation_energies": [8e-16, 8.2e-16]}, "kT = 5 eV": {"value": 6.2e-15, "with_the_methods'_highest_and_lowest_ionisation_energies": [6.1e-15, 6.2e-15]}, "kT = 10 eV": {"value": 3.7e-14, "with_the_methods'_highest_and_lowest_ionisation_energies": [3.7e-14, 3.7e-14]}}, "on_G₀W₀'s_levels": {"G₀W₀_levels_[binding_eV,kinetic_eV,electrons,make-up]": [[10.3, 37.4, 2, "52% Ir 6s, 34% Ir 5d"], [11.3, 60.0, 4, "100% Ir 5d"], [15.1, 71.6, 4, "50% O 2p, 41% F 2p"], [15.2, 82.5, 2, "49% O 2p, 42% F 2p"], [16.9, 68.4, 4, "51% F 2p, 29% Ir 5d"], [18.7, 77.4, 2, "48% F 2p, 22% O 2p"], [31.3, 86.5, 2, "81% O 2s"], [37.4, 105.7, 2, "88% F 2s"], [62.0, 61.2, 4, "100% Ir 5p", "DFT's"], [64.3, 60.1, 2, "96% Ir 5p", "DFT's"], [106.1, 47.0, 2, "99% Ir 5s", "DFT's"], [526.4, 793.9, 2, "100% O 1s", "DFT's"], [675.0, 1012.9, 2, "100% F 1s", "DFT's"]], "BEB_cross_section_Å²": {"12 eV": 0.279, "15 eV": 1.01, "20 eV": 2.6, "30 eV": 5.02, "50 eV": 7.19, "70 eV": 7.88, "100 eV": 8.02, "200 eV": 6.88, "500 eV": 4.33, "1000 eV": 2.7}, "its_peak": {"eV": 90, "Å²": 8.04}, "BEB_rate_coefficient_for_Maxwellian_electrons_m³_per_s": {"kT = 2 eV": 1.6e-16, "kT = 3 eV": 1.4e-15, "kT = 5 eV": 9.4e-15, "kT = 10 eV": 5.1e-14}, "agreement": "Its first level, at 10.30 eV, is 1% below ωB97M-V's vertical ionisation energy without its spin–orbit shift. Its peak is 20% above that on Hartree–Fock's levels, and its rate at kT = 3 eV is 70% above theirs."}, "in_ωB97M-V": {"dipole_moment_D": 0.08, "mean_polarisability_Å³": 5.86}, "atoms_in_ωB97X-D3(BJ)_Å": "Ir 0.000 0.000 0.000; O -0.948 -1.277 -0.385; F 1.049 1.410 0.425", "run_times": ["ωB97X-D3(BJ) relaxations of a neutral species, with its vibrations, and its single points in four functionals and with spin–orbit coupling, and its ions at that structure, its Hartree–Fock orbitals and its dipole in small fields, in PySCF (3 atoms): 536 s on 4 vCPUs (AMD EPYC).", "a repeat of a neutral's Hartree–Fock orbitals, in PySCF (3 atoms): 23 s on 16 vCPUs (AMD EPYC).", "ωB97X-D3(BJ) single points of a neutral and its cation, with the neutral's Hartree–Fock orbitals and G0W0 levels, in PySCF (3 atoms): 34 s on 4 vCPUs (AMD EPYC)."]}